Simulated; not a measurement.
{"material": "amorphous In₉₃Si₇ oxide", "nominal_atomic_percent": {"In": 36.69, "O": 60.55, "Si": 2.76}, "how_its_cells_were_made": "The learned potential PET-MAD-S 1.6 cooled 6 melts of about 99 atoms (starting temperature 3300 to 3500 K) at 72 to 76 K/ps, with its pressure corrected to DFT's, to 45% of their starting temperature, and then to 300 K in a few ps. VASP, in r²SCAN+rVV10 without spin, then relaxed each glass's atoms and volume at 0 K. Springs kept the hot anions from pairing. So fast a quench leaves more disorder than a real glass has, and the composition may really crystallise or unmix.", "cell": "Number 3 of 6. One cell's values scatter about the glass's.", "atoms_in_the_cell": {"In": 38, "O": 61, "Si": 2}, "structure": {"method": "A learned potential's quench, last relaxed in r²SCAN+rVV10 by our DFT code.", "cubic_cell_side_angstrom": 11.024, "positions_angstrom": {"In": [[1.98, 6.35, 10.26], [5.85, 8.8, 6.31], [7.69, 4.02, 0.46], [9.75, 8.93, 8.64], [0.19, 5.86, 4.53], [1.41, 2.41, 10.87], [5.87, 0.97, 5.34], [2.95, 2.82, 5.26], [10.04, 4.03, 9.1], [8.1, 4.06, 5.77], [1.95, 7.94, 2.89], [10.85, 2.67, 5.66], [8.02, 9.12, 0.9], [10.77, 9.66, 5.41], [2.34, 8.96, 8.43], [6.73, 2.98, 8.37], [4.97, 5.92, 7.61], [8.44, 0.72, 3.43], [6.26, 9.53, 9.45], [5.84, 3.63, 3.02], [3.71, 9.64, 0.53], [7.65, 6.44, 9.21], [4.03, 0.83, 8.48], [1.08, 0.16, 2.88], [2.27, 4.43, 2.3], [5.07, 6.79, 0.93], [7.6, 6.38, 3.57], [6.03, 0.84, 1.16], [10.01, 6.21, 1.28], [4.43, 4.01, 10.66], [0.46, 0.79, 8.15], [5.49, 9.38, 3.14], [10.19, 3.17, 2.49], [8.41, 0.22, 6.94], [9.16, 0.97, 10.68], [4.38, 5.82, 4.54], [2.18, 4.38, 7.78], [2.88, 10.6, 5.65]], "O": [[5.64, 5.76, 2.64], [2.4, 6.08, 3.77], [0.32, 7.5, 0.15], [4.42, 7.21, 6.09], [9.07, 5.37, 10.42], [1.99, 1.15, 4.5], [1.53, 2.57, 6.96], [0.03, 7.14, 2.89], [3.83, 3.76, 3.62], [4.12, 1.42, 6.37], [8.18, 8.37, 9.87], [0.29, 7.6, 5.86], [7.19, 2.16, 6.57], [1.25, 10.12, 7.0], [9.19, 2.62, 4.32], [7.57, 10.85, 5.08], [6.46, 7.96, 4.38], [8.29, 7.31, 1.8], [1.52, 7.05, 8.2], [3.89, 9.9, 7.51], [8.59, 4.67, 2.21], [4.85, 2.68, 9.07], [8.15, 2.83, 9.82], [6.41, 4.72, 4.78], [0.6, 9.53, 9.62], [9.19, 9.24, 6.7], [10.38, 0.78, 6.33], [9.55, 3.51, 7.18], [9.48, 0.03, 8.8], [10.72, 2.13, 9.79], [5.86, 8.61, 0.38], [9.12, 5.67, 4.85], [1.54, 9.65, 1.23], [10.0, 9.91, 0.57], [0.75, 3.8, 4.07], [0.36, 4.55, 1.35], [7.18, 10.35, 2.35], [3.63, 5.29, 9.08], [6.33, 1.7, 3.42], [1.69, 9.54, 4.18], [4.39, 10.91, 2.01], [3.91, 8.18, 2.23], [3.13, 8.16, 10.2], [6.11, 7.65, 8.24], [2.15, 1.03, 9.38], [4.8, 10.14, 4.94], [1.06, 4.48, 9.58], [0.58, 5.23, 6.65], [7.35, 10.96, 10.76], [3.27, 5.68, 0.78], [5.9, 2.98, 0.96], [3.71, 4.55, 6.32], [6.92, 4.99, 7.76], [9.92, 6.81, 8.15], [8.69, 1.88, 1.51], [0.54, 1.7, 1.64], [10.23, 10.65, 3.64], [6.17, 5.42, 10.64], [3.04, 3.03, 0.83], [4.73, 10.86, 10.17], [6.51, 10.45, 7.59]], "Si": [[0.35, 9.16, 0.18], [0.23, 6.71, 7.22]]}}, "density": {"method": "The volume that VASP's r²SCAN+rVV10 gave after the learned potential's quench.", "known_error": "It was 4% from the measured density (root mean square) in 45 oxide glasses and dense films.", "g_per_cm3": 6.69}, "thermal_conductivity": {"method": "Calculated by the harmonic theory of Allen and Feldman, in r²SCAN+rVV10 without spin, by our plane-wave PAW DFT code. That relaxed the cell's atoms again at its volume, to 0.003 eV/Å, and found its force constants by perturbation theory, at 500 eV and Γ. They were interpolated to 4×4×4 wavevectors, with the long-ranged forces of the Born charges. A mode's diffusivity sums its couplings to the others by the heat flux, and we gave that sum's delta function a Gaussian's standard deviation of 1 meV, which is four spacings of the lower half of the modes. The modes have Bose–Einstein statistics, and the structure is frozen at every temperature. Anharmonicity, the long free paths of sound waves, any electrons' heat and a film's interfaces are left out.", "known_error": "It usually reads low, and it failed its check on films. For about 55 bulk oxide glasses at room temperature, it gave a median 0.8 of the measured value, and 0.65 to 1.1 for eight in ten. About a quarter of those were measured as diffusivities, which we multiplied by our own heat capacities. For 19 oxide and nitride films the median was 0.8 too, but that range was 0.5 to 1.6, and it predicted the changes between one laboratory's films no better than assuming none. In–Zn and In–Ga–Zn oxides read 0.45 to 0.75, and no oxide of Hf or Zr could be checked. Other temperatures are nearly unchecked, and the cold values can be much lower still, as Si₃N₄'s was at 100 K.", "at_300_k_w_per_m_k": 0.752, "along_x_y_and_z_at_300_k_w_per_m_k": [0.735, 0.734, 0.787], "by_temperature_w_per_m_k": {"100 K": 0.42, "150 K": 0.553, "200 K": 0.646, "250 K": 0.709, "300 K": 0.752, "400 K": 0.803, "500 K": 0.831, "600 K": 0.847}}, "dielectric_response": {"method": "Perturbation theory in r²SCAN+rVV10 by our DFT code, on a shifted 2×2×2 mesh, with the ions' part from the harmonic modes at Γ. One soft mode can dominate that part in a cell.", "known_error": "These weren't themselves checked against measurements. In 356 oxide cells both constants were a median 2% above those of a method in VASP, whose static constant erred by about 25% against measured oxides. That one was 1.6 to 1.8 times too high for five of nine films with much La or Zr, and only 0.4 to 0.6 of the four highest measured constants, those of Nb₂O₅, SrTa₂O₆, LaLuO₃ and a bismuth borate.", "electronic_dielectric_constant": 4.37, "static_dielectric_constant": 14.9, "mean_born_charges_e": {"In": 3.25, "O": -2.13, "Si": 3.24}}, "run_times": ["r²SCAN+rVV10 relaxation, perturbation theory with a field and Allen–Feldman sums in our DFT code (101 atoms): 714 s on 16 vCPUs (AMD EPYC)."]}